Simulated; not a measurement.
{"formula": "(NH4)2Mn(H2P2O7)2·2H2O", "space_group": "P-1", "property": "magnetic ground state among collinear orders", "method": {"name": "r²SCAN+U+rVV10 (U = 1.7 eV on Mn)", "program": "dft", "known_error": "On oxides and halides with a U in our tests, it told rightly whether a magnet has a net moment or is an antiferromagnet in 158 of 184, missed measured ordered moments by 0.3 μB on average, and gave an order to 10 of 11 that really have none. Its competing phases and elements may have used any of our builds. Put on one zero, their energies agreed within 0.13 meV per atom in nine of ten, but about one magnetic run in fifty ended in another state."}, "notes": ["The moments are spins alone, and a site's is that within a sphere whose radius is about 0.4 of its atom's shortest bond.", "In our tests on oxides of divalent Mn or Ni, the gap in r²SCAN with a U was mostly too narrow, by up to 1.8 eV."], "caution": "Some of these results are doubtful; see the notes after them.", "values": {"magnetic_order": "ferromagnetic", "kind_of_order_is_decided_in_this_method": false, "net_moment_μB_per_formula_unit": 5.0, "magnetisation_T": 0.16, "site_moments_μB": {"Mn": 4.27}, "list_of_orders": [{"order": "spins opposed in all of the Mn–Mn pairs at 6.95 Å, all at 7.31 Å and all at 7.82 Å", "energy_meV_per_magnetic_atom": -0.1}, {"order": "spins opposed in none of the Mn–Mn pairs at 6.95 Å, all at 7.31 Å and all at 7.82 Å", "energy_meV_per_magnetic_atom": 0.0}, {"order": "spins opposed in all of the Mn–Mn pairs at 6.95 Å, none at 7.31 Å and all at 7.82 Å", "energy_meV_per_magnetic_atom": 0.0}, {"order": "spins opposed in none of the Mn–Mn pairs at 6.95 Å, none at 7.31 Å and all at 7.82 Å", "energy_meV_per_magnetic_atom": 0.0}, {"order": "parallel spins", "energy_meV_per_magnetic_atom": 0}]}, "structure": {"cell": {"a": 6.946, "b": 7.309, "c": 7.82, "alpha": 78.63, "beta": 69.38, "gamma": 87.04}, "sites": [["N", "2i", 0.4175, 0.7835, 0.1973], ["H", "2i", 0.1099, 0.2162, 0.6482], ["H", "2i", 0.1233, 0.3464, 0.785], ["H", "2i", 0.2487, 0.4723, 0.035], ["H", "2i", 0.3229, 0.8933, 0.1794], ["H", "2i", 0.3521, 0.6617, 0.1949], ["H", "2i", 0.4373, 0.7727, 0.3236], ["H", "2i", 0.4119, 0.2203, 0.4365], ["H", "2i", 0.4421, 0.1931, 0.9083], ["Mn", "1a", 0, 0, 0], ["P", "2i", 0.153, 0.2346, 0.267], ["P", "2i", 0.267, 0.7096, 0.7359], ["O", "2i", 0.0498, 0.2398, 0.7754], ["O", "2i", 0.0893, 0.7355, 0.645], ["O", "2i", 0.1936, 0.1127, 0.1229], ["O", "2i", 0.2187, 0.1599, 0.4301], ["O", "2i", 0.2439, 0.5123, 0.8459], ["O", "2i", 0.2553, 0.4312, 0.1678], ["O", "2i", 0.2631, 0.8608, 0.8413], ["O", "2i", 0.4579, 0.7302, 0.5517]], "relaxed_in": "r²SCAN+U+rVV10 (U = 1.7 eV on Mn)", "starting_structure": "a measured one from the Crystallography Open Database"}, "ground_state": {"method": "r²SCAN+U+rVV10", "program": "dft", "energy_above_hull_meV_per_atom": 5}, "notes_on_the_results": {"notes": ["By their coarse meshes of k-points, the list's energies can be several meV off.", "The lowest orders that were compared lie within 1 meV per magnetic atom of each other, so in this method the crystal would order only below about 10 K, if at all, unless other pairs of spins couple more strongly.", "Its volume ends 5% smaller than in the measured structure from which it began. The calculation leaves out thermal and zero-point expansion.", "The magnetic order is undecided, since the lowest states are too close to rank with confidence. One of them has opposed spins and no net moment, and the values are for another.", "No state is clearly lower than this one, of those found from eight collinear starts. The list's distances and energies, per Mn, are from rougher runs with fewer k-points, on the structure relaxed from parallel spins. With the full k-points, and relaxed only where that promised a gain, the best other state lies 0.1 meV per Mn lower. That is so slight that parallel spins are shown by convention. The gap depends on the order: in r²SCAN+U+rVV10 and on the same k-points, another state, with opposed spins and no net moment, has a gap that is 0.08 eV wider. The list leaves out further states, from 0.0 up."]}}